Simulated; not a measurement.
{"fragment": "CH2C(N)CO", "formula": "C3H2NO", "face": "Cu(111)", "about": "Part of a network of reactions for the thermal atomic layer deposition of Cu on itself. The slab was cut from the crystal at rev-vdW-DF2's lattice (a = 3.608 Å), and is 6.2 Å thick, with its lowest 50% of atoms held. In rev-vdW-DF2's tests of this slab with Cl, CO and an adatom, a finer k-mesh than the energies' moved an energy of adsorption by up to 0.02 eV (1.4%), a wider cell (where the site was the same) by 0.03 eV (2.2%), and more held layers by 0.04 eV (3.0%), where the percentages are of those energies' mean size.", "method": "Plane-wave PAW DFT. rev-vdW-DF2 made the structures and vibrations, from starts that learned potentials proposed, and r²SCAN+rVV10, optB88-vdW and RPBE are single points on those structures. optB88-vdW is close kin to rev-vdW-DF2, so their agreement shows little, and RPBE has no dispersion, so it binds large fragments too weakly. A star marks what is adsorbed. Each fragment is alone in its cell on a clean face, where a film that grows is crowded and rough. Energies are electronic, with no zero-point energy unless they say so. The slab is Cu64, with its lowest 32 atoms held, in a cell of 0.90 nm² by 22.5 Å, with a dipole correction. Its k-mesh is 2×2 shifted for structures and 4×4 shifted for energies, which are extrapolated from a Gaussian smearing of 0.2 eV. Each energy had a search for lower electronic states. rev-vdW-DF2's also tested for a magnet, and the other methods have spin only where it found one. Free molecules and solids were relaxed in rev-vdW-DF2 too, in cells and meshes of their own, and each method has one cutoff for them and the slab. Atoms count as bonded within 1.22 times the sum of their covalent radii plus 0.1 Å, and hollows of different stacking aren't told apart. Wavenumbers are with the slab held still, so by the reduced mass the stretch of a bond to one of its atoms is too low, by up to about half where that atom is much the lighter.", "search": "The learned potential PET-MAD relaxed 112 starts, which were made by docking it at random sites. It then tried 96 changes to the lowest. Another learned potential relaxed 144 more starts. DFT relaxed 5 of the proposed structures.", "known_errors": ["Against 9 binding energies of H, O and small molecules on Ru, Rh and Ir, derived from measurements, the mean absolute error was 0.33 eV (29% of the mean size) in rev-vdW-DF2, 0.49 (43%) in r²SCAN+rVV10, 0.33 (29%) in optB88-vdW and 0.29 (25%) in RPBE. In rev-vdW-DF2, all of them were too strong. RPBE's error is mostly that of NH₃ and two alkanes, which it binds too weakly or not at all. In rev-vdW-DF2, 7 differences between them of over 0.2 eV (0.61 on average) were 25% off, and 100% had the right sign. So rev-vdW-DF2 missed our pass mark (0.2 eV and 25%, with differences under 50% off and 85% right in sign). Trends between faces are barely tested. No measured case had a halogen, a precursor or a large ligand, or was on Mo or a compound.", "A random 75 early fragments were searched again, about three times as hard and from another seed. In rev-vdW-DF2 that found a state over 0.1 eV lower (3% of a mean formation energy) in 6 of them, by at most 0.8 eV. The larger ones among them had had about 50 to 65 starts on PET-MAD, where later ones have 112."], "first_starts_that_became_something_else_on_PET-MAD": {"CH2CN* + CO*": 7, "cyclo[C(CO)CH2N]*": 3, "cyclo[C(N)C(O)CH2]*": 1}, "formation_energy_eV": {"reaction": "3 CH4(g) + NH3(g) + H2O(g) → CH2C(N)CO* + 7.5 H2(g)", "rev-vdW-DF2": 6.16, "r²SCAN+rVV10": 6.64, "optB88-vdW": 5.99, "RPBE": 7.46, "range": "1.47 eV, 22% of their mean size (0.65 eV without RPBE)", "signs": "agree"}, "in_rev-vdW-DF2": {"bonded": "N to 3 Cu; C to 1 Cu", "bonds_to_the_slab_Å": {"N5–Cu(s)": [1.92, 1.93, 1.94], "C6–Cu(s)": [2.03]}, "own_bonds_Å": {"C1–H2": 1.09, "C1–H3": 1.09, "C1–C4": 1.35, "C4–N5": 1.37, "C4–C6": 1.56, "C6–O7": 1.2}, "bader_charge_e": -0.88, "bader_charges_e": {"C1": -0.02, "H2": 0.06, "H3": 0.05, "C4": 0.41, "N5": -1.15, "C6": 0.83, "O7": -1.06}, "work_function_eV": {"clean": 5.02, "with_it": 5.1}, "d_band_centre_of_the_bonded_atoms_when_clean_eV": -2.44, "largest_move_of_a_slab_atom_Å": 0.22, "wavenumbers_cm-1": "44 59 126 216 268 292 332 363 550 551 583 624 705 829 988 1104 1362 1522 1712 3066 3165", "poses_and_their_eV_above_it_on_the_structures_mesh": [["C to 1 Cu (×3); N to 3 Cu", -0.06], ["N to 3 Cu; C to 1 Cu", 0.0], ["C to 1 Cu (×3); N to 2 Cu", 0.02], ["C to 1 Cu (×3); N to 2 Cu", 0.27]], "structure_Å": "C1 0.00 0.00 3.62; H2 -0.61 -0.35 4.45; H3 0.94 0.51 3.82; C4 -0.41 -0.20 2.34; N5 0.22 0.16 1.18; C6 -1.75 -0.97 2.13; O7 -2.44 -1.36 3.03; Cu(s) -1.01 1.04 -0.03; Cu(s) 0.34 -1.33 -0.03; Cu(s) 1.64 1.00 0.21; Cu(s) -2.25 -1.26 0.19"}, "run_times": ["a search for a fragment's poses with the learned potential PET-MAD (71 atoms): 536 s on 16 vCPUs (AMD EPYC).", "relaxations with a learned potential, and not DFT (71 atoms): 26 s on one shared H100.", "rev-vdW-DF2 relaxation of a slab, 6 runs (64 to 71 atoms): 33 to 362 s each on 16 vCPUs (AMD EPYC, Intel Xeon).", "rev-vdW-DF2 single point on a slab, with a search for lower electronic states, 4 runs (64 to 71 atoms): 61 to 1,589 s each on 16 vCPUs (AMD EPYC, Intel Xeon).", "r²SCAN+rVV10 single point on a slab, with a search for lower electronic states, 2 runs (64 to 71 atoms): 156 to 266 s each on 16 vCPUs (AMD EPYC).", "optB88-vdW single point on a slab, with a search for lower electronic states, 2 runs (64 to 71 atoms): 51 to 78 s each on 16 vCPUs (AMD EPYC).", "RPBE single point on a slab, with a search for lower electronic states, 2 runs (64 to 71 atoms): 42 to 102 s each on 16 vCPUs (AMD EPYC, Intel Xeon).", "rev-vdW-DF2 force constants of an adsorbate by finite differences in the DFT code, 2 runs (71 atoms): 379 to 1,020 s each on 16 vCPUs (AMD EPYC, Intel Xeon)."]}